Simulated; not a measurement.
{"formula": "Sr3Mn2TiO9", "space_group": "P-3m1", "property": "relaxed structure and formation energy", "method": {"name": "r²SCAN+U (U = 1.7 eV on Mn and 1.4 eV on Ti)", "program": "dft", "known_error": "On oxides and halides with a U in our tests, it missed measured formation enthalpies by 0.03 eV per atom and volumes by 1% on average. Its competing phases and elements may have used any of our builds. Put on one zero, their energies agreed within 0.13 meV per atom in nine of ten, but about one magnetic run in fifty ended in another state."}, "notes": ["A learned potential took the relaxation's first steps, and DFT finished it. No distortion of lower symmetry was looked for, except any that an order of spins or orbitals brings, so the crystal may be unstable against one.", "The hull is built from a list of measured and predicted phases of these elements, in the same method. Most of those were relaxed by a learned potential and then loosely by DFT, which in a few left the potential's cell as it was.", "The energies of the metals with a U, and of O₂, F₂ and Cl₂, each have a shift that is fitted to measured formation enthalpies.", "A label such as Sr1 counts that element's sites, in the structure's order.", "The formation energy is relative to fcc Sr (ferromagnetic in r²SCAN, unlike the real metal; the moments lower that metal by about 8 meV per Sr atom), Mn's fitted energy, Ti's fitted energy and O₂'s fitted energy.", "Our list of phases has no other structure of this formula, so none was compared.", "In our tests on oxides, the gap in r²SCAN with a U missed measured ones by 0.5 eV on average, and was about as often too wide as too narrow.", "r²SCAN+U can choose the wrong magnetic order, or give one to a crystal that really has none."], "structure": {"cell": {"a": 5.42, "c": 6.64}, "sites": [["Sr", "1a", 0, 0, 0], ["Sr", "2d", "1/3", "2/3", 0.3279], ["Mn", "2d", "1/3", "2/3", 0.8353], ["Ti", "1b", 0, 0, 0.5], ["O", "3e", 0.5, 0, 0], ["O", "6i", 0.1694, 0.8306, 0.6698]], "relaxed_in": "r²SCAN+U (U = 1.7 eV on Mn and 1.4 eV on Ti)", "before_relaxation": {"source": "a calculated one from the Alexandria database", "space_group": "P-3m1", "cell": {"a": 5.496, "c": 6.734}, "sites": [["Sr", "1a", 0, 0, 0], ["Sr", "2d", "1/3", "2/3", 0.3261], ["Mn", "2d", "1/3", "2/3", 0.8334], ["Ti", "1b", 0, 0, 0.5], ["O", "3e", 0.5, 0, 0], ["O", "6i", 0.1685, 0.8315, 0.6687]]}}, "values": {"formation_energy_eV_per_atom": -2.846, "energy_above_hull_meV_per_atom": 11, "band_gap_eV": 1.64, "gap_is_direct": false, "least_direct_gap_eV": 1.84, "density_g_per_cm3": 5.55, "volume_Å3_per_atom": 11.26, "magnetic_order": "antiferromagnetic", "kind_of_order_is_decided_in_this_method": true, "net_moment_μB_per_formula_unit": 0.0, "dimensions_of_bonding": 3, "is_polar": false, "nearest_neighbours_Å": {"Mn–O": 1.89, "Ti–O": 1.95, "Sr–O": 2.68}, "neighbours": {"Sr1": "12 O at 2.71 Å [SrO₁₂ cuboctahedron]", "Sr2": "12 O (3 at 2.68, 6 at 2.71 and 3 at 2.74 Å) [SrO₁₂ cuboctahedron]", "Mn": "6 O (3 at 1.89 and 3 at 1.91 Å) [MnO₆ octahedron]", "Ti": "6 O at 1.95 Å [TiO₆ octahedron]", "O1": "2 Mn at 1.91 Å (180° apart) and 4 Sr (2 at 2.68 and 2 at 2.71 Å)", "O2": "1 Mn at 1.89 Å, 1 Ti at 1.95 Å (Mn–O–Ti 180°) and 4 Sr (3 at 2.71 and 1 at 2.74 Å)"}, "shortest_distances_of_other_pairs_Å": {"Sr–Mn": 3.27, "Sr–Ti": 3.32, "Sr–Sr": 3.81, "Mn–Mn": 3.82, "Mn–Ti": 3.84}, "lowest_mixture_of_other_formulas": [{"formula": "Sr2MnTiO6", "space_group": "Fm-3m", "share_of_atoms": 0.667, "formation_energy_eV_per_atom": -3.01, "structure_is_from": "the Materials Project"}, {"formula": "SrMnO3", "space_group": "C222_1", "share_of_atoms": 0.333, "formation_energy_eV_per_atom": -2.551, "structure_is_from": "the Materials Project"}], "energy_above_that_mixture_meV_per_atom": 11}, "notes_on_the_results": {"notes": ["Through its 12 O, Sr1 shares faces with 6 Sr, 6 Mn and 2 Ti, and corners with 12 Sr. Through its 12 O, Sr2 shares faces with 6 Sr, 5 Mn and 3 Ti, and corners with 12 Sr. Through its 6 O, Mn shares faces with 8 Sr, and corners with 3 Mn (Mn–O–Mn 180°) and 3 Ti. Through its 6 O, Ti shares faces with 8 Sr, and corners with 6 Mn.", "Occupations of the d shells' natural orbitals, out of 1 for each spin, with U = 1.7 eV on Mn and 1.4 eV on Ti: Mn, majority 0.99 × 3, 0.46 × 2 and minority 0.31 × 2, 0.16 × 3; Ti, 0.28 × 2, 0.20 × 3 in both spins.", "The band gap is indirect, from A to Γ. The least direct gap lies at a point near k = (0, 0.13, 0.19). Here k is in the reciprocal axes of the conventional cell."]}, "run_times": {"relaxation_and_ground_state": ["The learned potential PET-OMat, first guess at the structure, which DFT may not use (15 atoms): 8 s on 4 vCPUs (AMD EPYC).", "r²SCAN+U single point, 5 runs (15 atoms): from 10 s (135 k-points, light settings) to 17 s (135 k-points, spin-polarised, light settings) on 4 vCPUs (AMD EPYC), summing to 68 s.", "r²SCAN+U single point, 8 runs (spin-polarised): from 10 s to 24 s (both of those: 30 atoms, 72 k-points, light settings) on 16 vCPUs (AMD EPYC), summing to 2.1 min.", "r²SCAN+U relaxation, 2 runs (15 atoms, spin-polarised, 6 steps): 11 s (72 k-points) and 15 s (135 k-points) on 16 vCPUs (AMD EPYC).", "r²SCAN+U single point with band energies, 2 runs (15 atoms, 288 k-points, spin-polarised): 15 s (bands at 32 k-points) and 19 s (bands at 78 k-points) on 16 vCPUs (AMD EPYC).", "Together these used 55 vCPU-minutes."]}}